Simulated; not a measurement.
{"formula": "Sc6Mg3O", "space_group": "R-3m", "property": "Bader charges", "method": {"name": "r²SCAN, with Bader's analysis of the density", "program": "our DFT code", "known_error": "In our tests on over 100 crystals, our DFT code's and VASP's mean charges of an element differed by 0.01 e in the median, and by about 0.3 e at most, in perchlorates, where our DFT code's match a calculation with all the electrons."}, "notes": ["Sites are numbered by element in the order of the structure's list, and are given only where an element's atoms differ by 0.05 e or more.", "A Bader charge is not an oxidation state: in a salt it's usually smaller, and in an alloy it also counts how the atoms share the space.", "Our own script averages the atoms' charges, and gives any maximum of the density on a bond between two like atoms of a non-metal or metalloid to those atoms.", "Electrons between the atoms, as in an electride, count as an atom's unless the density has a maximum there."], "caution": "Some of these results are doubtful; see the notes after them.", "values": {"mean_charges_e": {"Sc": 0.39, "Mg": null, "O": -1.63}, "charges_of_unlike_sites_e": {"Sc1": 0.43, "Sc2": 0.35}, "mean_basin_volumes_Å3": {"Sc": 22.0, "Mg": 20.0, "O": 12.7}, "electrons_outside_the_atoms_per_formula_unit": null}, "structure": {"cell": {"a": 9.685, "c": 15.794}, "sites": [["Sc", "18h", 0.1084, 0.8916, 0.4186], ["Sc", "18h", 0.1111, 0.8889, 0.0788], ["Mg", "18h", 0.1089, 0.8911, 0.7523], ["O", "3a", 0, 0, 0], ["O", "3b", 0, 0, 0.5]], "relaxed_in": "r²SCAN", "starting_structure": "a calculated one from the Alexandria database"}, "ground_state": {"method": "r²SCAN", "program": "our DFT code", "energy_above_hull_meV_per_atom": 82, "magnetic_order": "ferromagnetic", "kind_of_order_is_decided_in_this_method": false}, "notes_on_the_results": {"notes": ["The density has maxima away from the nuclei, whose 1.07 electrons per formula unit belong to no atom.", "Some are so faint that a small change of the density could remove them. Mg has +0.11 e with them and about −0.07 without, so its charge is not settled.", "The basins leave out 4% of the cell, where the density is under 0.001 electrons per bohr³ or belongs to no atom.", "The remaining notes are on the crystal's structure and ground state.", "The magnetic order is undecided, since the lowest states are too close to rank with confidence. DFT often gives a metal weak moments that the real one lacks, so this one's may not be real."]}, "run_times": {"this_property": ["Our DFT code, r²SCAN single point with Bader charges (20 atoms, 200 k-points, spin-polarised): 69 s on 16 vCPUs (AMD EPYC)."]}}